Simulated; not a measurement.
{"formula": "ZrTi2InB", "space_group": "P4/mmm", "property": "orbital make-up of the electronic states", "method": {"name": "r²SCAN, with Löwdin's projections of the states", "program": "our DFT code", "known_error": "In our tests on 61 crystals, our DFT code and VASP agreed within 0.05 eV on a centre and 1 point on a share nine times in ten, but another choice of orbitals often changes a share by 10 to 60% of itself, and typically moves a centre by 0.1 eV, or by 0.3 for an early metal's d and 0.7 for a metal's p."}, "notes": ["Our DFT code projects the states on free atoms' orbitals, made orthogonal by Löwdin's method, and our own script averages over energy, so counts and shares are approximate.", "A shell's centre is the mean energy of the middle 80% of its filled states, over all its element's atoms, and its marks are the means around their 10% and 90% points. Its count includes its share of the bonds, so a formally empty shell has one too.", "Energies are from the Fermi level, and states are counted down to −17 eV. A shell may have gaps between its marks, so its centre is a mean and needn't be a level. Weight in a distant band can pull a mark far out, and the centre too.", "Densities of states are of both spins, and are converged to about 5%, except beside narrow peaks and in dips. Those at the Fermi level are averaged over about 0.1 eV, so beside a steep edge they take in its tail.", "The rest of the states lies in shells that aren't named, such as most elements' outer s, or in no orbital, as between the atoms. Most metals' empty p shells aren't projected on, so their neighbours' counts and shares take in part of that weight.", "These states are calculated without spin–orbit coupling, which would split In 5p."], "caution": "The crystal's structure or ground state is in some doubt; see the notes after the results.", "values": {"filled_shells": {"Zr 4d": {"electrons_per_atom": 3.0, "centre_eV": -2.17, "lower_mark_eV": -5.6, "upper_mark_eV": -0.6}, "Ti 3d": {"electrons_per_atom": 2.8, "centre_eV": -1.63, "lower_mark_eV": -4.5, "upper_mark_eV": -0.3}, "In 5s": {"electrons_per_atom": 1.2, "centre_eV": -6.0, "lower_mark_eV": -6.8, "upper_mark_eV": -4.4}, "In 5p": {"electrons_per_atom": 2.6, "centre_eV": -2.03, "lower_mark_eV": -4.2, "upper_mark_eV": -1.2}, "B 2p": {"electrons_per_atom": 2.7, "centre_eV": -2.42, "lower_mark_eV": -4.2, "upper_mark_eV": -1.1}}, "states_at_the_fermi_level_per_eV_per_atom": 0.27, "mean_states_per_eV_per_atom_in_ranges_from_the_fermi_level": {"−1.5 to 0 eV": 0.74, "−0.3 to 0 eV": 0.5, "0 to 0.3 eV": 0.49, "0 to 1.5 eV": 0.89}, "shares_at_the_fermi_level_percent": {"Ti 3d": 73, "Zr 4d": 20, "B 2p": 2, "In 5p": 1, "the rest": 4}, "states_at_the_fermi_level_per_eV_per_atom_of_its_element": {"Zr 4d": 0.27, "Ti 3d": 0.48, "In 5s": 0.001, "In 5p": 0.009, "B 2p": 0.031}}, "structure": {"cell": {"a": 4.368, "c": 4.601}, "sites": [["Zr", "1a", 0, 0, 0], ["Ti", "2e", 0, 0.5, 0.5], ["In", "1c", 0.5, 0.5, 0], ["B", "1b", 0, 0, 0.5]], "relaxed_in": "r²SCAN", "starting_structure": "a calculated one from the Alexandria database"}, "ground_state": {"method": "r²SCAN", "program": "our DFT code", "energy_above_hull_meV_per_atom": 73, "magnetic_order": "antiferromagnetic"}, "notes_on_the_results": {"notes": ["Within 1.5 eV of the Fermi level the density of states, per eV and atom and averaged over about 0.1 eV, is highest (1.98) at −1.45 eV. It stays above half of that from −1.88 to −1.18 eV, which reaches beyond those 1.5 eV. Within 1.5 eV of the Fermi level it is lowest (0.25) at +0.05 eV.", "The remaining notes are on the crystal's structure and ground state.", "Only some starts reach its moments, and DFT often gives such a metal moments that the real one lacks, so this one's may not be real.", "In its magnetic order, a distortion strains the crystal by up to 0.3%, which is averaged out in the structure that is given."]}, "run_times": {"this_property": ["Our DFT code, r²SCAN single point with density of states (10 atoms, 8×8×8 k-mesh, 14×14×14 k-mesh for the density of states, spin-polarised): 79 s on 16 vCPUs (AMD EPYC)."]}}